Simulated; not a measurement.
{"formula": "Sr2IrPd3Sn4", "space_group": "P-4m2", "property": "Bader charges", "method": {"name": "r²SCAN, with Bader's analysis of the density", "program": "our DFT code", "known_error": "In our tests on over 100 crystals, our DFT code's and VASP's mean charges of an element differed by 0.01 e in the median, and by about 0.3 e at most, in perchlorates, where our DFT code's match a calculation with all the electrons."}, "notes": ["Sites are numbered by element in the order of the structure's list, and are given only where an element's atoms differ by 0.05 e or more.", "A Bader charge is not an oxidation state: in a salt it's usually smaller, and in an alloy it also counts how the atoms share the space.", "Our own script averages the atoms' charges, and gives any maximum of the density on a bond between two like atoms of a non-metal or metalloid to those atoms.", "Electrons between the atoms, as in an electride, count as an atom's unless the density has a maximum there.", "The values leave out spin–orbit coupling."], "structure": {"cell": {"a": 4.541, "c": 11.115}, "sites": [["Sr", "2g", 0, 0.5, 0.2455], ["Ir", "1a", 0, 0, 0], ["Pd", "1b", 0.5, 0.5, 0], ["Pd", "2g", 0, 0.5, 0.6357], ["Sn", "1c", 0.5, 0.5, 0.5], ["Sn", "1d", 0, 0, 0.5], ["Sn", "2g", 0, 0.5, 0.8766]], "relaxed_in": "r²SCAN", "starting_structure": "a calculated one from the Alexandria database"}, "values": {"mean_charges_e": {"Sr": 1.43, "Ir": -1.13, "Pd": -0.88, "Sn": 0.23}, "charges_of_unlike_sites_e": {"Pd1": -0.63, "Pd2": -1.0, "Sn1": 0.17, "Sn2": 0.16, "Sn3": 0.29}, "mean_basin_volumes_Å3": {"Sr": 19.3, "Ir": 26.3, "Pd": 23.8, "Sn": 23.2}}, "ground_state": {"method": "r²SCAN", "program": "our DFT code", "energy_above_hull_meV_per_atom": 18, "magnetic_order": "none"}, "run_times": {"this_property": ["Our DFT code, r²SCAN single point with Bader charges (10 atoms, 384 k-points): 52 s on 4 vCPUs (AMD EPYC)."]}}